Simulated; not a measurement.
{"formula": "PtIn2", "space_group": "Fm-3m", "property": "thermal expansion", "method": {"name": "the quasi-harmonic approximation to first order (Grüneisen's relation), by finite displacements in r²SCAN", "program": "The DFT code for the forces and stresses, with our own scripts for the phonons and their sums", "known_error": "In our test of r²SCAN on 24 metals, mostly elements, the mean coefficient near 300 K was typically 10% from the measured one, and nine in ten were within 27%."}, "notes": ["The phonons are frozen waves at 2 special wavevectors, in supercells of up to 12 atoms, with the crystal pulled and pushed by up to 0.8%.", "The modes and the stiffness are kept as at 0 K, so above 300 K a real crystal's coefficient usually rises further than these do.", "The full quasi-harmonic approximation, which lets the crystal soften as it swells, is no surer than the first order. Here the full approximation takes each frequency as a straight line in the strain. In our test on seven cubic crystals, a fifth to a third of its rise over the first-order value came from that simplification.", "In our test, a finer set of wavevectors typically moved the Grüneisen parameter of a group of modes by under 0.1, but by up to 0.4, and its mean frequency by up to 6%.", "The listed modes are at the volume of 0 K, and their Grüneisen parameters are for pressure from all sides. A single mode's is less sure than a group's, above all at a low frequency.", "Left out are defects, melting and other changes of phase, and any anharmonicity beyond the modes' shift with strain.", "A mean coefficient is over the directions, and at one temperature unless a range is named. The bulk moduli are Reuss's bound. Those at 0 and 300 K are the static lattice's at those temperatures' volumes, so they have only the softening that comes from swelling. The modes are grouped by frequency, and their Grüneisen parameters are weighted by heat capacity. Those, the thermal pressures and any compliances are at the volume of 0 K with zero-point motion, and the mean coefficient is the thermal pressure over three times the modulus there.", "Wavevectors q are in the reciprocal axes of the conventional cell.", "The values leave out spin–orbit coupling."], "values": {"mean_linear_expansion_at_300_K_1e-6_per_K": 11.6, "mean_linear_expansion_by_temperature_1e-6_per_K": {"100 K": 9.3, "200 K": 11.2, "300 K": 11.6, "400 K": 11.8, "500 K": 11.9, "700 K": 12.0, "1000 K": 12.1, "1300 K": 12.2}, "mean_linear_expansion_from_300_to_1000_K_1e-6_per_K": 12.0, "fully_quasi_harmonic_expansion_at_300_K_1e-6_per_K": 12.6, "electrons_part_of_expansion_1e-6_per_K": 0.1, "mean_gruneisen_parameter_at_300_K": 1.99, "mean_frequency_by_third_of_the_modes_cm-1": {"lowest": 67, "middle": 111, "highest": 151}, "gruneisen_parameter_by_third_of_the_modes": {"lowest": 1.1, "middle": 2.5, "highest": 2.4}, "part_of_mean_expansion_by_third_of_the_modes_1e-6_per_K": {"lowest": 2.2, "middle": 4.8, "highest": 4.6}, "thermal_pressure_at_300_K_MPa_per_K": 3.7, "zero_point_swelling_percent_of_volume": 0.31, "volume_at_300_K_Å3_per_atom": 22.13, "density_at_300_K_g_per_cm3": 10.62, "static_bulk_modulus_GPa": 107, "bulk_modulus_at_0_K_GPa": 106, "bulk_modulus_at_300_K_GPa": 102, "heat_capacity_at_constant_pressure_at_300_K_J_per_K_mol_atoms": 25.1, "specific_heat_at_300_K_J_per_g_K": 0.177, "electrons_part_of_heat_capacity_J_per_K_mol_atoms": 0.3, "calculated_wavevectors": [{"at": "q = (1/4, 1/4, 1/4)", "percent_of_zone": 25.0, "modes_as_cm-1_and_gruneisen_parameter": [[34, 0.6], [34, 0.6], [75, 1.8], [115, 2.2], [124, 2.3], [124, 2.3], [143, 2.6], [143, 2.6], [145, 2.5]]}, {"at": "q = (3/4, 1/4, 1/4)", "percent_of_zone": 75.0, "modes_as_cm-1_and_gruneisen_parameter": [[62, 0.8], [63, 1.0], [94, 1.8], [97, 2.4], [104, 2.4], [120, 2.8], [150, 2.1], [155, 2.5], [157, 2.4]]}]}, "measured": ["Measured: density 10.94 g/cm³ (damiaoite, given as specific gravity).", "Measured: density 10.94 g/cm³ (damiaoite).", "Measured: volume 21.37 Å³/atom (diffraction).", "Measured: volume 21.48 Å³/atom (diffraction)."], "structure": {"cell": {"a": 6.404}, "sites": [["Pt", "4a", 0, 0, 0], ["In", "8c", 0.25, 0.25, 0.25]], "relaxed_in": "r²SCAN", "starting_structure": "a measured one from the Crystallography Open Database"}, "ground_state": {"method": "r²SCAN", "program": "dft", "energy_above_hull_meV_per_atom": 0, "magnetic_order": "none"}, "notes_on_the_results": {"notes": ["The wavevectors were chosen by the learned potentials PET-OMAD and PET-MAD, which give 12.9 and 14.5 × 10⁻⁶/K for the mean coefficient, on structures that the potentials relaxed and DFT didn't. In our tests such a set typically missed a denser one's mean coefficient by 1%, and one time in ten by 4%.", "No mode at these wavevectors has a negative Grüneisen parameter.", "In DFT the crystal has no imaginary mode at the wavevectors that were calculated for these numbers, near the volume that zero-point motion gives it. The electrons are smeared by 0.25 eV, which can hide an instability that comes from states near the Fermi level. The crystal is stable throughout the zone in the learned potentials PET-OMAD, PET-MAD and PET-OMat, on structures that the potentials relaxed and DFT didn't.", "A separate calculation of its harmonic spectrum, by frozen waves, found no imaginary mode at its own wavevectors."]}, "run_times": {"this_property": ["The learned potential PET-OMAD, relaxation, and quasi-harmonic phonons in supercells (3-atom unit cell): 25 s on 4 vCPUs (Intel Xeon).", "The learned potential PET-MAD, relaxation, and quasi-harmonic phonons in supercells (3-atom unit cell): 27 s on 4 vCPUs (Intel Xeon).", "The learned potential PET-OMat, relaxation, and quasi-harmonic phonons in supercells (3-atom unit cell): 25 s on 4 vCPUs (Intel Xeon).", "r²SCAN single point, 6 runs (3 atoms, 13×13×13 k-mesh): 8 to 9 s each on 4 vCPUs (AMD EPYC), summing to 49 s.", "r²SCAN single point, 10 runs (12 atoms): from 15 s to 20 s (both of those: 120 k-points) on 16 vCPUs (AMD EPYC), summing to 3.1 min.", "Together these used 59 vCPU-minutes."]}}